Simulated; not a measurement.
{"formula": "Sc2AsTe", "space_group": "R3m", "property": "relaxed structure and formation energy", "method": {"name": "r²SCAN", "program": "dft", "known_error": "On compounds other than oxides and halides in our tests, it missed measured formation enthalpies by 0.06 eV per atom and volumes by 1.6% on average. Its competing phases and elements may have used any of our builds. Put on one zero, their energies agreed within 0.13 meV per atom in nine of ten, but about one magnetic run in fifty ended in another state."}, "notes": ["A learned potential took the relaxation's first steps, and DFT finished it. No distortion of lower symmetry was looked for, except any that an order of spins or orbitals brings, so the crystal may be unstable against one.", "The values with spin–orbit coupling rest on a further run, with no atom moved. All the others leave it out.", "The hull is built from a list of measured and predicted phases of these elements, in the same method. Most of those were relaxed by a learned potential and then loosely by DFT, which in a few left the potential's cell as it was.", "In our tests the cohesive energies of 22 transition metals missed by 0.4 eV per atom on average, and a compound carries its elements' errors in proportion.", "The states at the Fermi level are averaged over about 0.1 eV.", "A label such as Sc1 counts that element's sites, in the structure's order.", "The formation energy is relative to hcp Sc (ferromagnetic in r²SCAN, unlike the real metal; the moments lower that metal by about 40 meV per Sc atom), black As (not its usual form) and trigonal Te."], "caution": "Some of these results are doubtful; see the notes after them.", "structure": {"cell": {"a": 3.932, "c": 20.615}, "sites": [["Sc", "3a", 0, 0, 0], ["Sc", "3a", 0, 0, 0.1909], ["As", "3a", 0, 0, 0.5928], ["Te", "3a", 0, 0, 0.763]], "relaxed_in": "r²SCAN", "before_relaxation": {"source": "a calculated one from the Alexandria database", "space_group": "R3m", "cell": {"a": 3.939, "c": 20.643}, "sites": [["Sc", "3a", 0, 0, 0], ["Sc", "3a", 0, 0, 0.1905], ["As", "3a", 0, 0, 0.5927], ["Te", "3a", 0, 0, 0.7627]]}}, "values": {"formation_energy_eV_per_atom": -1.466, "energy_above_hull_meV_per_atom": 82, "cohesive_energy_eV_per_atom": 4.76, "band_gap_eV": 0.0, "states_at_fermi_level_per_eV_per_atom": 0.58, "unenhanced_sommerfeld_coefficient_mJ_per_K2_per_mol_of_atoms": 1.37, "density_g_per_cm3": 5.28, "volume_Å3_per_atom": 23.0, "magnetic_order": "none", "formation_energy_with_spin_orbit_eV_per_atom": -1.462, "band_gap_with_spin_orbit_eV": 0.0, "states_at_fermi_level_with_spin_orbit_per_eV_per_atom": 0.58, "dimensions_of_bonding": 3, "is_polar": true, "nearest_neighbours_Å": {"Sc–As": 2.67, "Sc–Te": 2.99}, "neighbours": {"Sc1": "3 As at 2.73 Å and 3 Te at 3.02 Å [ScAs₃Te₃ trigonal prism]", "Sc2": "3 As at 2.67 Å and 3 Te at 2.99 Å [ScAs₃Te₃ octahedron, angles 82 to 95°]", "As": "6 Sc (3 at 2.67 and 3 at 2.73 Å)", "Te": "6 Sc (3 at 2.99 and 3 at 3.02 Å)"}, "shortest_distances_of_other_pairs_Å": {"Sc–Sc": 3.71}, "lowest_mixture_of_other_formulas": [{"formula": "Sc3As2Te", "space_group": "P6_3/mmc", "share_of_atoms": 0.75, "formation_energy_eV_per_atom": -1.576, "structure_is_by_analogy": true}, {"formula": "ScTe", "space_group": "P6_3/mmc", "share_of_atoms": 0.25, "formation_energy_eV_per_atom": -1.342, "structure_is_from": "the Materials Project"}], "energy_above_that_mixture_meV_per_atom": 52}, "notes_on_the_results": {"notes": ["Through its 3 As and 3 Te, each Sc shares a face with 1 Sc, edges with 9 Sc, and corners with 9 Sc (Sc–As/Te–Sc 136 to 178°).", "The crystal lies 82 meV per atom above another structure of this formula, one built by analogy with a form of Sc₂AsSe, in space group P6_3/mmc. That structure has a formation energy of −1.547 eV per atom and 22.9 Å³ per atom, and is listed with 8 atoms in its primitive cell. On its own mesh of k-points, that structure's gap is zero in r²SCAN.", "No lower state came from starting with parallel or opposed spins. The first, coarse run had moments, which died in the relaxation."]}, "run_times": {"relaxation_and_ground_state": ["The learned potential PET-MAD, first guess at the structure, which DFT may not use (4 atoms): 14 s on 4 vCPUs (AMD EPYC).", "r²SCAN single point, 8 runs: from 6 s (4 atoms, 108 k-points, spin-polarised) to 46 s (8 atoms, 196 k-points, spin-polarised, light settings) on 4 vCPUs (AMD EPYC), summing to 2.5 min.", "r²SCAN relaxation, 3 runs (4 atoms, 5 steps): from 7 s (500 k-points, spin-polarised) to 18 s (2,704 k-points) on 16 vCPUs (AMD EPYC), summing to 36 s.", "r²SCAN single point with band energies (4 atoms, 500 k-points, bands at 266 k-points): 16 s on 4 vCPUs (AMD EPYC).", "r²SCAN single point with density of states (4 atoms, 1,728 k-points): 18 s on 4 vCPUs (AMD EPYC).", "r²SCAN+SOC single point with density of states (4 atoms, 1,728 k-points): 27 s on 16 vCPUs (AMD EPYC).", "Together these used 30 vCPU-minutes."]}}